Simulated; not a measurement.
{"formula": "Ca8RhSn2", "space_group": "C2/m", "property": "Mössbauer parameters", "of": {"nucleus": "119Sn"}, "method": {"name": "r²SCAN", "program": "dft", "known_error": "In our tests its isomer shifts missed 27 measured ones by 0.12 mm/s on average, and its splittings were typically a quarter off, and too large for tin(II)."}, "notes": ["The parameters are for atoms at rest. Velocities are for the γ ray of 23.87 keV. The splitting has the sign of eQVzz, for the excited level's tabulated quadrupole moment Q of −132 mb (Stone, IAEA, INDC(NDS)-0833, 2021).", "The isomer shift is against CaSnO₃ or SnO₂, from the density at the nucleus by a straight line that is fitted to the measured shifts of 27 sites. How well it ranks similar crystals hasn't been tested.", "Spin–orbit coupling is left out, which can move the gradients at and beside Sn. In our tests it moved some heavy elements' by next to nothing, and Bi's in Bi₂Se₃ by over half.", "Where the asymmetry is near 1, the signs and Vzz's axis say little."], "structure": {"cell": {"a": 18.733, "b": 5.336, "c": 7.165, "beta": 109.32}, "sites": [["Ca", "4i", 0.0956, 0, 0.4139], ["Ca", "4i", 0.1457, 0, 0.9384], ["Ca", "4i", 0.296, 0, 0.7239], ["Ca", "4i", 0.4802, 0, 0.2059], ["Rh", "2a", 0, 0, 0], ["Sn", "4i", 0.3169, 0, 0.2957]], "relaxed_in": "r²SCAN", "starting_structure": "a calculated one from the Alexandria database"}, "values": {"sites": {"Sn": {"isomer_shift_mm_per_s": 1.83, "quadrupole_splitting_mm_per_s": 0.51, "Vzz_1e21_V_per_m2": 5.42, "asymmetry": 0.97}}}, "ground_state": {"method": "r²SCAN", "program": "dft", "energy_above_hull_meV_per_atom": 53, "magnetic_order": "none"}, "notes_on_the_results": {"notes": ["At Sn the asymmetry is so near 1 that the quadrupole splitting and Vzz have no sign.", "By Löwdin's projections, Sn's valence shell holds 1.46 s and 3.68 p electrons, of which the p orbital along the axis of Vzz holds 1.20 electrons, and the two across it 1.24 each on average. These counts move charge from anions to cations, so they compare only between sites with like neighbours, and to about 0.03 electron. In our tests an imbalance of under 0.2 electron followed the gradient poorly. In a few test crystals an s electron was worth about +3.6 mm/s of shift, and a p electron −0.4."]}, "run_times": {"this_property": ["r²SCAN single point with electric field gradients, 2 runs (11 atoms): 20 s (315 k-points) and 25 s (576 k-points) on 16 vCPUs (AMD EPYC).", "r²SCAN single point (11 atoms, 315 k-points): 22 s on 16 vCPUs (AMD EPYC).", "Together these used 18 vCPU-minutes."]}}